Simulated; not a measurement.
{"formula": "La7Ga3", "space_group": "P6_3mc", "property": "magnetic ordering temperature, exchange couplings and magnons", "method": {"name": "r²SCAN linear response, with a classical Monte Carlo", "program": "The DFT code and UppASD 6.0.2"}, "notes": ["The spins are turned slightly, with all the electrons free to relax, and the energy is mapped on E = −Σ J e·e over pairs of unit vectors, so a positive J favours parallel spins.", "The response is on a k-mesh of 200 points, with 212 empty bands and a smearing of 0.1 eV.", "The Curie–Weiss temperature is much rougher than an ordering temperature, and can have the wrong sign where couplings compete.", "A coupling's neighbours are the number of such pairs that an atom of its first site has, on average.", "An element's sites are numbered as they come in the structure."], "caution": "Some of these results are doubtful; see the notes after them.", "values": {"neel_temperature_K": 229, "mean_field_temperature_K": 332, "curie_weiss_temperature_K": 64, "model_keeps_the_order": true, "magnon_bandwidth_meV": 491, "mean_spins_with_what_they_induce_μB": {"La1": 0.67, "La3": 0.36}, "chief_couplings": [{"pair": "La3–La3", "distance_Å": 3.58, "neighbours": 2, "spins": "opposed", "J_meV": 3.9}, {"pair": "La3–La3", "distance_Å": 4.12, "neighbours": 2, "spins": "parallel", "J_meV": 2.4}, {"pair": "La1–La3", "distance_Å": 3.82, "neighbours": 3, "spins": "parallel", "J_meV": 19.1}, {"pair": "La1–La3", "distance_Å": 3.84, "neighbours": 3, "spins": "opposed", "J_meV": 3.1}, {"pair": "La1–La3", "distance_Å": 7.33, "neighbours": 3, "spins": "opposed", "J_meV": -5.6}, {"pair": "La1–La1", "distance_Å": 6.55, "neighbours": 2, "spins": "parallel", "J_meV": 4.4}, {"pair": "La1–La1", "distance_Å": 7.02, "neighbours": 6, "spins": "opposed", "J_meV": -7.7}]}, "structure": {"cell": {"a": 10.763, "c": 6.546}, "sites": [["La", "2b", "1/3", "2/3", 0], ["La", "6c", 0.1258, 0.8742, 0.209], ["La", "6c", 0.4611, 0.5389, 0.4554], ["Ga", "6c", 0.189, 0.811, 0.7503]], "relaxed_in": "r²SCAN", "starting_structure": "a calculated one from the Alexandria database"}, "ground_state": {"method": "r²SCAN", "program": "dft", "energy_above_hull_meV_per_atom": 31, "magnetic_order": "antiferromagnetic"}, "notes_on_the_results": {"notes": ["No d or f shell in it has a moment of over 0.25 μB, so the model takes the atoms with the largest moments for its spins. Such moments needn't act as rigid spins, so its temperatures may be far off.", "In this calculation it is a metal.", "All of one atom's couplings add up to: La1 +139, La3 +34.6 meV. In such a sum each counts as positive where it favours this order. The model fades them out between 7 and 14 Å, and each sum is of the faded ones, though the chief couplings are given whole. In the model, parallel spins lie 17 meV per spin above this order, with the structure held.", "In the model this order is stable against every small turn, so no spiral, canting or other order lies lower.", "Moments this small change their size as they turn, which the model leaves out, so the temperatures may be wrong by a factor of two or more.", "The magnons are from linear spin-wave theory without anisotropy, and long waves travel at 63 km/s in the fastest direction and 51 in the slowest. But the long waves depend too much on distant couplings for that to be given as a value. The higher magnons would be broadened by the electrons' spin flips. The model holds these small moments at a fixed size, so its magnons may be far off.", "The remaining notes are on the crystal's structure and ground state.", "Only some starts reach its moments, and DFT often gives such a metal moments that the real one lacks, so this one's may not be real."]}, "run_times": {"this_property": ["r²SCAN single point (20 atoms, 36 k-points, spin-polarised, light settings): 2.5 min on 4 vCPUs (Intel Xeon).", "r²SCAN single point with exchange couplings (20 atoms, 200 k-points, spin-polarised): 63 min on 32 vCPUs (AMD EPYC).", "UppASD, classical Heisenberg Monte Carlo temperature scan with the model's ground state and spin waves (8 spins and 568 couplings per cell, supercells of some thousands of spins): 22 s on 16 vCPUs (Intel Xeon).", "Together these used 34 vCPU-hours."]}}